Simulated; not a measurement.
{"formula": "Sr3Ga2Sn3", "space_group": "Cmcm", "property": "plasma frequency and Fermi velocity", "method": {"name": "r²SCAN", "program": "The DFT code and BoltzTraP2 26.3.1", "known_error": "In our tests on 28 metals, its plasma frequencies missed the measured ones by 13% in the median and were mostly too high, most of all in the magnets Fe and FeSn, at 1.7 and 2.6 times the measured."}, "notes": ["BoltzTraP2 interpolated the bands from 1472 irreducible k-points. The sums over the Fermi surface are at 300 K, without spin–orbit coupling. The plasma frequency is Drude's, unscreened. All electrons are taken to have one mean free path λ, which isn't calculated. Correlations that make electrons heavier are left out."], "structure": {"cell": {"a": 4.755, "b": 12.261, "c": 16.064}, "sites": [["Sr", "4c", 0, 0.1607, 0.25], ["Sr", "8f", 0, 0.4323, 0.1078], ["Ga", "8f", 0, 0.2605, 0.6017], ["Sn", "4c", 0, 0.8682, 0.25], ["Sn", "8f", 0, 0.1367, 0.0467]], "relaxed_in": "r²SCAN", "starting_structure": "a calculated one from the Alexandria database"}, "values": {"plasma_frequency_eV": 1.94, "rms_fermi_velocity_1e5_m_per_s": 3.85, "resistivity_times_mean_free_path_1e-16_ohm_m2": 53.9, "lowest_plasma_frequency_eV": 1.48, "highest_plasma_frequency_eV": 2.14, "resistivity_times_mean_free_path_along_best_axis_1e-16_ohm_m2": 45.0, "resistivity_times_mean_free_path_along_worst_axis_1e-16_ohm_m2": 86.5}, "ground_state": {"method": "r²SCAN", "program": "dft", "energy_above_hull_meV_per_atom": 83, "magnetic_order": "none"}, "notes_on_the_results": {"notes": ["The plasma frequency is 2.14 eV along c, 2.12 along a and 1.48 along b, with a root mean square of 1.94. On their own k-mesh, these sums have 0.28 states per eV and atom at the Fermi level.", "The resistivity times λ is 45.0 × 10⁻¹⁶ Ω m² along a, 45.7 along c and 86.5 along b, with a harmonic mean of 53.9."]}, "run_times": {"this_property": ["r²SCAN single point with band energies, 9 runs (16 atoms, 120 k-points): from 15 s (bands at 42 k-points) to 2.5 min (bands at 1,472 k-points) on 16 vCPUs, summing to 9.0 min.", "BoltzTraP2, band interpolation and Boltzmann transport, 5 runs (16 atoms, 8 bands): from 2 s (42 irreducible k-points) to 13 s (1,472 irreducible k-points) on 4 vCPUs (AMD EPYC), summing to 24 s.", "Together these used 2.4 vCPU-hours."]}}